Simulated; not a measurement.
{"formula": "Hf6CoBi2", "space_group": "P-62m", "property": "electron–phonon coupling and superconductivity", "method": {"name": "Harmonic phonons and their coupling to the electrons by linear response in PBEsol, with spin–orbit coupling, and then the isotropic Eliashberg equations, with an assumed μ* of 0.13, the conventional value (arXiv:cond-mat/9604124), which we take at the phonons' root mean square energy", "program": "dft", "known_error": "In our tests on 11 heavy superconductors it gave 0.4 to 3.4 times the measured transition temperatures, and typically 0.8 times."}, "notes": ["The mesh of phonons stands for a supercell 14 Å wide. The electrons' smearing of 0.4 eV, with which the phonons were calculated, can hide a weak charge-density wave. For the sums over the Fermi surface, the phonons and their coupling were interpolated onto a much denser mesh.", "Our own script gets the gap at 0 K, which is Δ and not 2Δ, from the isotropic transition by Mitrović's fit, the coherence length from that gap, and the penetration depth from λ and the plasma energy, as means over directions for a crystal without defects.", "It's in PBEsol since we don't run r²SCAN's linear response with spin–orbit coupling."], "caution": "Some of these results are doubtful; see the notes after them.", "values": {"electron_phonon_coupling_lambda": 0.46, "lambda_by_the_element_that_moves": {"Hf": 0.3, "Co": 0.08, "Bi": 0.07}, "three_lowest_branches_share_of_lambda_percent": 38, "most_strongly_coupled_share_of_the_zone_that_gives_half_of_lambda_percent": 25, "superconducting_temperature_K": 0.47, "superconducting_temperature_at_other_mu_star_K": {"0.10": 0.89, "0.16": 0.21}, "superconducting_temperature_anisotropic_K": 0.5, "superconducting_temperature_by_mcmillans_formula_K": 0.55, "superconducting_temperature_by_allen_and_dynes_formula_K": 0.56, "superconducting_gap_meV": 0.071, "london_penetration_depth_nm": 75, "coherence_length_nm": 740, "sommerfeld_coefficient_with_phonon_enhancement_mJ_per_K2_per_mol_of_formula_units": 18, "states_of_both_spins_at_fermi_level_per_eV_per_atom": 0.59, "plasma_energy_eV": 3.2, "root_mean_square_fermi_speed_1e6_m_per_s": 0.37, "coupling_weighted_logarithmic_mean_phonon_energy_meV": 10, "coupling_weighted_root_mean_square_phonon_energy_meV": 14, "lambda_times_mean_square_phonon_energy_meV2": 83, "phonon_energy_below_which_half_of_lambda_lies_meV": 9.2, "highest_phonon_energy_meV": 27}, "structure": {"cell": {"a": 7.805, "c": 3.621}, "sites": [["Hf", "3f", 0.3886, 0, 0], ["Hf", "3g", 0.7661, 0, 0.5], ["Co", "1a", 0, 0, 0], ["Bi", "2d", "1/3", "2/3", 0.5]], "relaxed_in": "r²SCAN", "starting_structure": "a calculated one from the Materials Project"}, "ground_state": {"method": "r²SCAN", "program": "dft", "energy_above_hull_meV_per_atom": 0, "magnetic_order": "none"}, "notes_on_the_results": {"notes": ["The values aren't for the structure given, but for the one to which it relaxes again in PBEsol without spin–orbit coupling, where its volume is 2.2% smaller.", "The anisotropic transition temperature is from equations that let the gap vary over the Fermi surface, and follow the density of states away from the Fermi level. At a quarter of that temperature, the middle 90% of the states at the Fermi level have gaps of 0.052 to 0.090 meV, a spread of 52% of their mean. With a transition under 1 K, that spread is unsure, and isn't among the values.", "With an eighth of the points on the mesh for the Fermi surface, λ comes out within 1%, and the transition within 0.1 K. The full mesh's density of states is within 3% of the converged one. The phonons' own mesh wasn't refined."]}, "run_times": {"this_property": ["PBEsol single point, 2 runs (9 atoms): 8 s (63 k-points) and 36 s (686 k-points) on 4 vCPUs (AMD EPYC).", "PBEsol relaxation (9 atoms, 250 k-points, 5 steps): 26 s on 4 vCPUs (AMD EPYC).", "PBEsol+SOC DFPT electron–phonon coupling with its ground state, Boltzmann resistivity and Eliashberg equations (9 atoms, 128 k-points, 16-point q-mesh, 3,456-point fine k- and q-mesh): 51 min on 60 vCPUs (Intel Xeon).", "Together these used 51 vCPU-hours."]}}